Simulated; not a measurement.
{"formula": "Cs2Ba2(CO3)3", "space_group": "I2_13", "property": "electric field gradients and quadrupole couplings", "method": {"name": "r²SCAN", "program": "dft", "known_error": "In our tests on 74 crystals, 83 quadrupole couplings of various elements lay typically 10% from the measured ones, and within 25% four times in five, though small ones can be far off."}, "notes": ["The gradients are for atoms at rest. Vzz is the tensor's principal value of largest size. A coupling is the size of eQVzz/h, for the isotope's tabulated quadrupole moment Q (Stone, IAEA, INDC(NDS)-0833, 2021). A site's number counts its element's sites in the structure's order.", "The remaining notes are on the crystal's structure and ground state.", "The gap in r²SCAN is typically 20 to 30% too narrow, by our tests."], "caution": "Some of these results are doubtful; see the notes after them.", "values": {"sites": {"Cs": {"Vzz_1e21_V_per_m2": -2.71, "asymmetry": 0.0, "isotope": "133Cs", "quadrupole_coupling_size_MHz": 0.224, "highest_NQR_line_MHz": 0.048}, "Ba": {"Vzz_1e21_V_per_m2": 9.66, "asymmetry": 0.0, "isotope": "137Ba", "quadrupole_coupling_size_MHz": 55.1, "highest_NQR_line_MHz": 27.6}, "C": {"Vzz_1e21_V_per_m2": 2.98, "asymmetry": 0.03}, "O1": {"Vzz_1e21_V_per_m2": -11.6, "asymmetry": 0.98, "isotope": "17O", "quadrupole_coupling_size_MHz": 7.18, "highest_NQR_line_MHz": 1.91}, "O2": {"Vzz_1e21_V_per_m2": -12.1, "asymmetry": 0.93, "Vzz_axis": "at 90° to its shortest bond (to C)", "isotope": "17O", "quadrupole_coupling_size_MHz": 7.48, "highest_NQR_line_MHz": 2.0}}}, "structure": {"cell": {"a": 10.364}, "sites": [["Cs", "8a", 0.0594, 0.0594, 0.0594], ["Ba", "8a", 0.2902, 0.2902, 0.2902], ["C", "12b", 0.4103, 0, 0.25], ["O", "12b", 0.2851, 0, 0.25], ["O", "24c", 0.0283, 0.1065, 0.7672]], "relaxed_in": "r²SCAN", "starting_structure": "a calculated one from the Materials Project"}, "ground_state": {"method": "r²SCAN", "program": "dft", "energy_above_hull_meV_per_atom": 0, "magnetic_order": "none"}, "notes_on_the_results": {"notes": ["By Löwdin's projections, O1's p orbital along the axis of Vzz holds 1.80 electrons, and the two across it 1.52 each on average; O2's p orbital along the axis of Vzz holds 1.80 electrons, and the two across it 1.52 each on average. These counts move charge from anions to cations, so they compare only between sites with like neighbours, and to about 0.03 electron. In our tests such counts followed large changes of a gradient, but not always those of about 10%.", "Where the asymmetry is near 1, Vzz's sign and axis say little."]}, "run_times": {"this_property": ["r²SCAN single point with electric field gradients (32 atoms, 5×5×5 k-mesh): 11 s on 16 vCPUs (AMD EPYC).", "r²SCAN single point (32 atoms, 5×5×5 k-mesh): 14 s on 16 vCPUs (AMD EPYC).", "Together these used 6.7 vCPU-minutes."]}}